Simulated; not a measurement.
{"material": "TiRh₃ on Ge(001)", "family": "metallic compounds on silicon and germanium", "design": {"semiconductor": "Ge", "face": "(001)", "contact": "TiRh3"}, "name": "TiRh₃ on Ge(001)", "semiconductor": "Ge", "semiconductor_face": "(001)", "contact": "TiRh3", "contact_structure": "relaxed from COD 1537861", "contact_space_group": "Pm-3m", "spin": "none, so any magnetic order is left out", "terminating_element": null, "segregated_element": null, "method": "Periodic cells of alternating semiconductor and contact, each with two interfaces and its own orientation of the contact, which takes the strain. The learned potential PET-MAD chose each cell's endings and arrangement. Our DFT code then relaxed all but the semiconductor's middle in r²SCAN (PAW, 480 eV). A barrier joins r²SCAN's Fermi level to the bulk's HSE06 band edges through the electrostatic potential in that middle, with spin–orbit coupling in the valence edge. It and the interface energy are means of the cell's two interfaces. The interface energy is against the bulk semiconductor and the strained contact, whose strain energy is the learned potential's, at the chemical potentials given, which are in the middle of any range that is left free, and against the pure element for any added atoms. That with no reservoir has each cell at the potentials that favour it least, of those that the two crystals allow. A relaxation has settled once its forces are under 0.12 eV/Å and the next step promises under 0.03 eV, or once they are under 0.35 eV/Å and two steps have gained under 0.03 eV.", "check_against_measurements": {"summary": "This method failed its comparison with measurements on such contacts. Against published barriers of 12 compound contacts on Si and Ge, half of them sputtered nitrides and most with one reading, it was 0.30 eV off (root mean square). The difference between two contacts was 0.36 eV off, which is worse than the 0.26 eV of predicting none, and had the right sign in only 7 of 18 pairs that differ by 0.2 eV or more. Three of the nitrides, including the worst miss, had an amorphous layer at the interface, which the calculation lacks, but it fails without them too. SiGe and interface energies are unchecked. So these values are this method's, and aren't known to be a real contact's.", "properties": {}}, "known_limit": "In the comparison with measurements, six of the seven contacts on Ge whose electron barriers were calculated under 0.35 eV measure 0.49 to 0.60 eV. So a low calculated electron barrier on Ge, or a high one for holes, is probably not a real contact's.", "notes": ["every interface is clean and at 0 K; the search lets the outer 3 to 4 Å of each crystal mix, which for a reactive metal can take up most or all of the contact, as that may be only 11 Å thick", "the search is short and can miss the lowest arrangement, and the barriers have no image lowering or band bending", "the k-mesh is shifted to leave out the zone's centre, so states at a band's very edge aren't sampled; a negative barrier means that the Fermi level lies in the band, and its size is rough", "VASP supplied the band edges' small steps from the k-mesh to the true extrema, and the spin–orbit shift"], "caution": "Some of these results are doubtful; see the notes after them.", "electron_barrier_eV": 0.62, "hole_barrier_eV": 0.03, "hse06_band_gap_eV": 0.65, "interface_energy_J_per_m2": 0.14, "interface_energy_with_no_reservoir_J_per_m2": 0.38, "values_are": "means over the cells", "cells_without_a_result": 0, "barrier_standard_error_eV": 0.07, "barrier_standard_error_is": "from the 0.14 eV by which such a contact's cells usually scatter", "chemical_potentials_against_the_elements_eV": {"Ge": 0.0, "Ti": -1.35, "Rh": -0.45}, "cells": [{"contact_face": "(110)", "contact_strains_percent": [5.0, -1.0], "area_angstrom2": 64.4, "formula": "Ge62Rh46Ti15", "electron_barrier_eV": 0.6, "hole_barrier_eV": 0.05, "interface_energy_J_per_m2": 0.13, "rough_electron_barriers_at_the_semiconductors_upper_and_lower_faces_from_the_field_in_its_middle_eV": [0.75, 0.46], "depth_of_the_deepest_atom_whose_bonding_differs_from_the_bulks_angstrom": 4.1, "k_mesh": [6, 2, 1], "largest_force_eV_per_angstrom": 0.085, "relaxation_settled": true, "thickest_mixed_layer_angstrom": 2.0, "contact_atoms": 61, "contact_atoms_over_3.6_angstrom_from_the_semiconductors": 31, "structure_from_the_learned_potential": {"lattice_angstrom": [[4.013, 4.013, 0.0], [-8.027, 8.027, 0.0], [0.543, 0.31, 34.784]], "species": ["Rh", "Rh", "Rh", "Rh", "Rh", "Rh", "Ti", "Ti", "Ti", "Rh", "Rh", "Rh", "Ge", "Ge", "Ge", "Rh", "Rh", "Rh", "Ge", "Ge", "Ge", "Ge", "Ge", "Ge", "Ge", "Ge", "Ge", "Ge", "Ge", "Ge", "Ge", "Ge", "Ge", "Ge", "Ge", "Ge", "Ge", "Ge", "Ge", "Ge", "Ge", "Ge", "Ge", "Ge", "Ge", "Ge", "Ge", "Ge", "Ge", "Ge", "Ge", "Ge", "Ge", "Ge", "Ge", "Ge", "Ge", "Ge", "Ge", "Ge", "Ge", "Ge", "Ge", "Ge", "Ge", "Ge", "Ge", "Ge", "Ge", "Ge", "Rh", "Ge", "Ge", "Rh", "Ge", "Rh", "Rh", "Ge", "Ge", "Ge", "Ge", "Rh", "Rh", "Rh", "Ti", "Ti", "Ti", "Rh", "Rh", "Rh", "Rh", "Rh", "Rh", "Ti", "Ti", "Ti", "Rh", "Rh", "Rh", "Rh", "Rh", "Rh", "Rh", "Rh", "Rh", "Ti", "Ti", "Ti", "Rh", "Rh", "Rh", "Rh", "Rh", "Rh", "Rh", "Rh", "Rh", "Ti", "Ti", "Ti", "Rh", "Rh", "Rh"], "cartesian_positions_angstrom": [[-2.616, 10.411, -12.624], [2.797, 4.994, -12.614], [-1.846, 5.75, -12.561], [-4.525, 8.4, -12.555], [0.167, 7.736, -12.512], [0.778, 3.028, -12.486], [-2.136, 8.06, -11.455], [0.441, 5.421, -11.35], [-4.999, 10.624, -11.346], [-4.324, 6.088, -11.211], [-1.535, 3.412, -11.069], [-6.772, 8.624, -11.046], [-0.888, 1.226, -10.265], [-2.235, 5.525, -10.084], [-2.477, 10.4, -10.094], [-4.144, 8.544, -9.76], [0.897, 3.123, -9.695], [0.059, 7.758, -9.715], [-6.252, 9.124, -8.67], [-2.131, 7.548, -8.637], [-1.952, 2.993, -8.537], [2.151, 4.48, -8.103], [-4.129, 8.071, -7.235], [-0.082, 7.973, -7.205], [-0.101, 3.916, -7.15], [-7.803, 8.077, -6.976], [0.028, 2.026, -5.593], [-0.043, 5.994, -5.729], [-4.054, 6.018, -5.778], [-3.976, 10.004, -5.691], [-2.007, 10.033, -4.257], [2.007, 2.007, -4.257], [2.007, 6.02, -4.257], [-2.007, 6.02, -4.257], [-6.02, 8.027, -2.838], [2.007, 4.013, -2.838], [-2.007, 4.013, -2.838], [-2.007, 8.027, -2.838], [0.0, 8.027, -1.419], [-4.013, 8.027, -1.419], [4.013, 4.013, -1.419], [0.0, 4.013, -1.419], [-4.013, 6.02, 0.0], [-4.013, 10.033, 0.0], [0.0, 2.007, 0.0], [0.0, 6.02, 0.0], [2.007, 6.02, 1.419], [-2.007, 6.02, 1.419], [-2.007, 10.033, 1.419], [2.007, 2.007, 1.419], [-2.007, 4.013, 2.838], [-2.007, 8.027, 2.838], [-6.02, 8.027, 2.838], [2.007, 4.013, 2.838], [4.013, 4.013, 4.257], [0.0, 4.013, 4.257], [0.0, 8.027, 4.257], [-4.013, 8.027, 4.257], [-0.014, 2.01, 5.688], [0.028, 5.998, 5.732], [-4.027, 6.027, 5.648], [-4.024, 10.04, 5.694], [-6.006, 6.108, 7.094], [-2.049, 5.965, 7.079], [1.979, 2.046, 7.113], [2.056, 5.955, 7.211], [-2.007, 8.049, 8.394], [-6.252, 8.111, 8.579], [-2.112, 3.973, 8.593], [2.284, 3.928, 8.711], [-0.155, 7.442, 9.847], [-0.089, 4.842, 9.91], [-4.126, 6.034, 10.043], [-3.904, 11.667, 10.313], [-5.027, 9.401, 10.499], [-2.9, 8.194, 10.65], [1.457, 3.394, 11.146], [-6.089, 6.577, 11.584], [-0.323, 1.642, 11.576], [-1.495, 6.214, 11.622], [-3.145, 4.154, 11.809], [-0.911, 3.796, 12.551], [-6.252, 8.902, 12.566], [-3.794, 6.396, 12.682], [1.069, 5.551, 12.874], [-4.482, 10.976, 12.946], [-1.747, 8.406, 13.103], [1.337, 3.3, 14.03], [-0.675, 1.324, 14.056], [-1.292, 6.074, 14.095], [-6.101, 6.678, 14.134], [-4.048, 8.685, 14.146], [-3.325, 4.001, 14.174], [-3.685, 6.342, 15.491], [-6.356, 9.045, 15.501], [-0.99, 3.684, 15.459], [-1.669, 8.359, 15.552], [-4.372, 11.052, 15.501], [1.013, 5.657, 15.432], [-3.327, 3.978, 16.85], [-6.027, 6.714, 16.82], [-0.674, 1.354, 16.797], [-1.334, 5.98, 16.813], [-4.031, 8.694, 16.824], [1.308, 3.341, 16.8], [-1.659, 8.356, 18.182], [-4.374, 11.033, 18.166], [0.998, 5.684, 18.169], [-3.68, 6.337, 18.166], [-6.366, 9.043, 18.168], [-1.004, 3.669, 18.172], [-1.325, 6.006, 19.518], [-4.023, 8.679, 19.514], [1.31, 3.346, 19.531], [-3.314, 4.007, 19.545], [-6.046, 6.697, 19.489], [-0.681, 1.327, 19.491], [-3.709, 6.351, 20.858], [-6.322, 9.065, 20.829], [-0.999, 3.663, 20.857], [-1.656, 8.372, 20.821], [-4.387, 11.019, 20.845], [1.015, 5.684, 20.897]]}, "structure_relaxed_in_r2scan": {"lattice_angstrom": [[4.013, 4.013, 0.0], [-8.027, 8.027, 0.0], [0.482, 0.44, 34.815]], "species": ["Rh", "Rh", "Rh", "Rh", "Rh", "Rh", "Ti", "Ti", "Ti", "Rh", "Rh", "Rh", "Ge", "Ge", "Ge", "Rh", "Rh", "Rh", "Ge", "Ge", "Ge", "Ge", "Ge", "Ge", "Ge", "Ge", "Ge", "Ge", "Ge", "Ge", "Ge", "Ge", "Ge", "Ge", "Ge", "Ge", "Ge", "Ge", "Ge", "Ge", "Ge", "Ge", "Ge", "Ge", "Ge", "Ge", "Ge", "Ge", "Ge", "Ge", "Ge", "Ge", "Ge", "Ge", "Ge", "Ge", "Ge", "Ge", "Ge", "Ge", "Ge", "Ge", "Ge", "Ge", "Ge", "Ge", "Ge", "Ge", "Ge", "Ge", "Rh", "Ge", "Ge", "Rh", "Ge", "Rh", "Rh", "Ge", "Ge", "Ge", "Ge", "Rh", "Rh", "Rh", "Ti", "Ti", "Ti", "Rh", "Rh", "Rh", "Rh", "Rh", "Rh", "Ti", "Ti", "Ti", "Rh", "Rh", "Rh", "Rh", "Rh", "Rh", "Rh", "Rh", "Rh", "Ti", "Ti", "Ti", "Rh", "Rh", "Rh", "Rh", "Rh", "Rh", "Rh", "Rh", "Rh", "Ti", "Ti", "Ti", "Rh", "Rh", "Rh"], "cartesian_positions_angstrom": [[-2.558, 10.259, -12.594], [2.82, 4.881, -12.68], [-1.793, 5.559, -12.65], [-4.538, 8.265, -12.561], [0.202, 7.602, -12.578], [0.806, 2.948, -12.564], [-2.145, 7.909, -11.487], [0.424, 5.339, -11.446], [-4.92, 10.484, -11.428], [-4.141, 5.935, -11.352], [-1.496, 3.242, -11.08], [-6.886, 8.593, -11.087], [-1.086, 0.959, -10.293], [-2.06, 5.447, -10.14], [-2.208, 10.472, -10.127], [-4.386, 8.21, -9.744], [1.119, 3.157, -9.865], [0.028, 7.649, -9.725], [-6.337, 9.142, -8.694], [-2.105, 8.329, -8.719], [-1.91, 2.912, -8.582], [2.065, 4.451, -7.978], [-4.094, 8.075, -7.233], [-0.027, 7.979, -7.224], [-0.171, 3.951, -7.089], [-7.825, 8.091, -6.963], [0.02, 2.037, -5.575], [-0.067, 6.024, -5.713], [-4.015, 6.024, -5.786], [-3.986, 10.007, -5.691], [-2.007, 10.033, -4.257], [2.007, 2.007, -4.257], [2.007, 6.02, -4.257], [-2.007, 6.02, -4.257], [-6.02, 8.027, -2.838], [2.007, 4.013, -2.838], [-2.007, 4.013, -2.838], [-2.007, 8.027, -2.838], [0.0, 8.027, -1.419], [-4.013, 8.027, -1.419], [4.013, 4.013, -1.419], [0.0, 4.013, -1.419], [-4.013, 6.02, 0.0], [-4.013, 10.033, 0.0], [0.0, 2.007, 0.0], [0.0, 6.02, 0.0], [2.007, 6.02, 1.419], [-2.007, 6.02, 1.419], [-2.007, 10.033, 1.419], [2.007, 2.007, 1.419], [-2.007, 4.013, 2.838], [-2.007, 8.027, 2.838], [-6.02, 8.027, 2.838], [2.007, 4.013, 2.838], [4.013, 4.013, 4.257], [0.0, 4.013, 4.257], [0.0, 8.027, 4.257], [-4.013, 8.027, 4.257], [0.006, 2.001, 5.685], [0.057, 5.996, 5.708], [-4.016, 6.029, 5.641], [-4.01, 10.046, 5.683], [-5.995, 6.115, 7.088], [-2.011, 5.929, 7.025], [2.008, 2.055, 7.114], [2.07, 5.95, 7.2], [-1.987, 8.017, 8.321], [-6.267, 8.123, 8.586], [-2.08, 3.978, 8.576], [2.32, 3.927, 8.715], [-0.137, 7.428, 9.778], [-0.046, 4.841, 9.87], [-4.183, 5.948, 10.025], [-3.883, 11.68, 10.317], [-4.922, 9.403, 10.639], [-2.942, 7.981, 10.501], [1.452, 3.41, 11.164], [-6.089, 6.61, 11.634], [-0.368, 1.655, 11.568], [-1.5, 6.155, 11.604], [-3.19, 4.138, 11.804], [-0.961, 3.764, 12.582], [-6.314, 8.92, 12.607], [-3.809, 6.368, 12.705], [1.04, 5.585, 12.893], [-4.474, 11.029, 12.983], [-1.81, 8.375, 13.08], [1.306, 3.32, 14.033], [-0.689, 1.358, 14.071], [-1.357, 6.066, 14.103], [-6.116, 6.656, 14.15], [-4.079, 8.675, 14.127], [-3.356, 4.0, 14.178], [-3.704, 6.343, 15.496], [-6.394, 9.027, 15.505], [-1.017, 3.7, 15.468], [-1.698, 8.365, 15.551], [-4.397, 11.062, 15.507], [0.989, 5.681, 15.441], [-3.372, 3.984, 16.853], [-6.055, 6.715, 16.84], [-0.692, 1.35, 16.799], [-1.355, 6.002, 16.823], [-4.063, 8.688, 16.818], [1.292, 3.348, 16.805], [-1.698, 8.362, 18.184], [-4.385, 11.03, 18.158], [0.972, 5.673, 18.151], [-3.711, 6.343, 18.157], [-6.392, 9.032, 18.163], [-1.031, 3.665, 18.163], [-1.364, 6.018, 19.476], [-4.045, 8.699, 19.501], [1.293, 3.332, 19.507], [-3.349, 4.024, 19.522], [-6.048, 6.703, 19.508], [-0.688, 1.327, 19.459], [-3.726, 6.357, 20.842], [-6.37, 9.069, 20.842], [-1.014, 3.644, 20.825], [-1.695, 8.365, 20.825], [-4.384, 11.04, 20.84], [0.99, 5.692, 20.812]]}}, {"contact_face": "(111)", "contact_strains_percent": [5.0, 1.1], "area_angstrom2": 80.5, "formula": "Ge85Rh56Ti21", "electron_barrier_eV": 0.7, "hole_barrier_eV": -0.05, "interface_energy_J_per_m2": 0.16, "rough_electron_barriers_at_the_semiconductors_upper_and_lower_faces_from_the_field_in_its_middle_eV": [0.83, 0.57], "k_mesh": [6, 2, 1], "largest_force_eV_per_angstrom": 0.088, "relaxation_settled": true, "thickest_mixed_layer_angstrom": 1.9, "contact_atoms": 77, "contact_atoms_over_3.6_angstrom_from_the_semiconductors": 38, "structure_from_the_learned_potential": {"lattice_angstrom": [[4.013, 4.013, 0.0], [-12.04, 8.027, 0.0], [2.462, 1.457, 37.603]], "species": ["Ti", "Ti", "Rh", "Rh", "Ti", "Rh", "Rh", "Rh", "Rh", "Rh", "Rh", "Rh", "Ti", "Ge", "Ge", "Ti", "Ge", "Ti", "Rh", "Rh", "Rh", "Rh", "Rh", "Rh", "Ge", "Ge", "Ge", "Ge", "Ge", "Ge", "Ge", "Ge", "Ge", "Ge", "Ge", "Ge", "Ge", "Ge", "Ge", "Ge", "Ge", "Ge", "Ge", "Ge", "Ge", "Ge", "Ge", "Ge", "Ge", "Ge", "Ge", "Ge", "Ge", "Ge", "Ge", "Ge", "Ge", "Ge", "Ge", "Ge", "Ge", "Ge", "Ge", "Ge", "Ge", "Ge", "Ge", "Ge", "Ge", "Ge", "Ge", "Ge", "Ge", "Ge", "Ge", "Ge", "Ge", "Ge", "Ge", "Ge", "Ge", "Ge", "Ge", "Ge", "Ge", "Ge", "Ge", "Ge", "Ge", "Ge", "Ge", "Ge", "Ge", "Ge", "Ge", "Ge", "Ge", "Ge", "Ge", "Ge", "Ge", "Rh", "Rh", "Rh", "Rh", "Ge", "Rh", "Ti", "Ti", "Ge", "Ge", "Ge", "Ge", "Ti", "Rh", "Rh", "Rh", "Rh", "Rh", "Rh", "Rh", "Rh", "Rh", "Ti", "Ti", "Ti", "Ti", "Ti", "Ti", "Rh", "Rh", "Rh", "Rh", "Rh", "Rh", "Rh", "Rh", "Rh", "Ti", "Ti", "Ti", "Rh", "Rh", "Rh", "Rh", "Rh", "Rh", "Rh", "Rh", "Rh", "Ti", "Ti", "Ti", "Rh", "Rh", "Rh", "Rh", "Rh", "Rh", "Rh", "Rh", "Rh"], "cartesian_positions_angstrom": [[-0.882, 6.782, -14.784], [-6.131, 8.112, -14.718], [-6.85, 10.773, -14.683], [-8.842, 8.77, -14.672], [0.491, 1.378, -14.558], [-0.204, 3.984, -14.663], [-2.843, 4.722, -14.643], [-8.193, 6.044, -14.63], [-5.572, 5.383, -14.611], [2.5, 3.468, -14.596], [-2.207, 2.087, -14.598], [-3.559, 7.349, -14.544], [-8.425, 10.358, -12.753], [0.37, 5.394, -12.694], [-7.927, 7.557, -12.63], [-3.134, 8.816, -12.639], [-4.236, 4.717, -12.568], [-1.696, 3.61, -12.632], [-5.797, 9.626, -12.468], [-2.008, 6.28, -12.421], [-10.397, 8.274, -12.424], [0.949, 2.973, -12.346], [-5.38, 6.847, -12.176], [-1.214, 1.113, -12.067], [0.668, 1.425, -10.516], [-6.822, 10.635, -10.494], [-4.812, 8.678, -10.491], [2.607, 3.207, -10.445], [-1.233, 6.076, -10.109], [-6.338, 5.827, -10.072], [-2.589, 2.102, -10.003], [-1.951, 4.122, -8.692], [-10.276, 8.152, -8.616], [-1.868, 7.931, -8.588], [-6.001, 7.788, -8.533], [1.971, 4.292, -8.37], [-8.103, 8.087, -7.249], [-3.919, 4.07, -7.146], [-3.945, 7.906, -7.136], [-0.07, 3.964, -7.112], [3.965, 4.063, -6.991], [0.002, 2.04, -5.621], [-8.039, 6.018, -5.778], [-8.044, 10.018, -5.686], [0.008, 6.027, -5.725], [-3.996, 5.992, -5.638], [-6.02, 10.033, -4.257], [-2.007, 6.02, -4.257], [-6.02, 6.02, -4.257], [2.007, 2.007, -4.257], [-2.007, 2.007, -4.257], [-10.033, 8.027, -2.838], [-2.007, 8.027, -2.838], [-6.02, 8.027, -2.838], [2.007, 4.013, -2.838], [-2.007, 4.013, -2.838], [-4.013, 8.027, -1.419], [0.0, 4.013, -1.419], [-4.013, 4.013, -1.419], [-8.027, 8.027, -1.419], [4.013, 4.013, -1.419], [-8.027, 6.02, 0.0], [0.0, 6.02, 0.0], [-4.013, 6.02, 0.0], [-8.027, 10.033, 0.0], [0.0, 2.007, 0.0], [-2.007, 6.02, 1.419], [2.007, 2.007, 1.419], [-2.007, 2.007, 1.419], [-6.02, 6.02, 1.419], [-6.02, 10.033, 1.419], [-2.007, 8.027, 2.838], [2.007, 4.013, 2.838], [-2.007, 4.013, 2.838], [-6.02, 8.027, 2.838], [-10.033, 8.027, 2.838], [0.0, 4.013, 4.257], [-8.027, 8.027, 4.257], [4.013, 4.013, 4.257], [-4.013, 4.013, 4.257], [-4.013, 8.027, 4.257], [0.08, 6.019, 5.685], [-8.055, 10.04, 5.704], [-0.034, 1.999, 5.731], [-4.017, 6.012, 5.68], [-8.049, 6.025, 5.635], [-6.079, 6.027, 7.058], [-1.951, 5.952, 7.027], [-6.0, 10.064, 7.083], [1.975, 2.034, 7.16], [-2.004, 1.957, 7.26], [-5.999, 3.956, 8.45], [-6.029, 8.047, 8.465], [-9.984, 8.026, 8.556], [-1.879, 4.064, 8.66], [1.912, 3.941, 8.749], [-0.792, 6.073, 10.227], [-4.019, 4.818, 9.778], [-4.017, 7.562, 9.821], [-7.964, 8.27, 9.964], [-7.966, 11.705, 9.969], [0.044, 3.642, 10.365], [-7.944, 9.978, 11.766], [-4.132, 3.787, 12.002], [-7.425, 7.084, 11.996], [1.737, 2.672, 12.02], [-0.52, 0.851, 12.068], [-4.806, 6.577, 12.146], [-9.997, 7.912, 12.151], [-1.623, 3.101, 12.144], [-5.462, 9.282, 12.136], [-6.707, 4.641, 12.164], [-2.269, 5.69, 12.268], [0.564, 5.096, 12.283], [-4.274, 8.04, 14.136], [-9.612, 9.376, 14.124], [-0.931, 4.671, 14.192], [-3.654, 5.399, 14.258], [1.772, 4.051, 14.176], [-7.599, 11.392, 14.159], [-8.992, 6.701, 14.213], [-2.969, 2.695, 14.266], [-6.276, 6.066, 14.261], [-7.058, 8.665, 14.309], [-0.21, 2.01, 14.4], [-1.53, 7.429, 14.439], [-9.13, 10.948, 16.421], [-7.836, 5.58, 16.453], [-2.487, 4.241, 16.468], [-11.148, 8.92, 16.396], [-5.798, 7.621, 16.403], [-0.479, 6.227, 16.441], [-1.798, 1.575, 16.419], [-8.496, 8.271, 16.405], [-3.153, 6.937, 16.418], [0.232, 3.583, 16.411], [-6.499, 10.268, 16.393], [-5.16, 4.929, 16.456], [-10.04, 7.788, 18.626], [-4.67, 6.49, 18.609], [0.684, 5.103, 18.619], [-8.019, 9.81, 18.597], [-2.678, 8.46, 18.609], [-1.327, 3.118, 18.589], [1.354, 2.431, 18.575], [-5.343, 9.144, 18.586], [-4.015, 3.777, 18.614], [3.354, 4.442, 18.591], [-7.338, 7.124, 18.581], [-2.025, 5.785, 18.611], [-6.895, 8.67, 20.706], [-1.558, 7.315, 20.745], [-0.181, 1.99, 20.702], [-8.885, 6.669, 20.753], [-3.566, 5.31, 20.802], [1.793, 3.952, 20.762], [-7.562, 11.368, 20.8], [-6.218, 5.965, 20.785], [-0.859, 4.651, 20.776], [-9.565, 9.343, 20.777], [-4.227, 7.991, 20.781], [-2.849, 2.636, 20.772]]}, "structure_relaxed_in_r2scan": {"lattice_angstrom": [[4.013, 4.013, 0.0], [-12.04, 8.027, 0.0], [2.458, 1.468, 37.537]], "species": ["Ti", "Ti", "Rh", "Rh", "Ti", "Rh", "Rh", "Rh", "Rh", "Rh", "Rh", "Rh", "Ti", "Ge", "Ge", "Ti", "Ge", "Ti", "Rh", "Rh", "Rh", "Rh", "Rh", "Rh", "Ge", "Ge", "Ge", "Ge", "Ge", "Ge", "Ge", "Ge", "Ge", "Ge", "Ge", "Ge", "Ge", "Ge", "Ge", "Ge", "Ge", "Ge", "Ge", "Ge", "Ge", "Ge", "Ge", "Ge", "Ge", "Ge", "Ge", "Ge", "Ge", "Ge", "Ge", "Ge", "Ge", "Ge", "Ge", "Ge", "Ge", "Ge", "Ge", "Ge", "Ge", "Ge", "Ge", "Ge", "Ge", "Ge", "Ge", "Ge", "Ge", "Ge", "Ge", "Ge", "Ge", "Ge", "Ge", "Ge", "Ge", "Ge", "Ge", "Ge", "Ge", "Ge", "Ge", "Ge", "Ge", "Ge", "Ge", "Ge", "Ge", "Ge", "Ge", "Ge", "Ge", "Ge", "Ge", "Ge", "Ge", "Rh", "Rh", "Rh", "Rh", "Ge", "Rh", "Ti", "Ti", "Ge", "Ge", "Ge", "Ge", "Ti", "Rh", "Rh", "Rh", "Rh", "Rh", "Rh", "Rh", "Rh", "Rh", "Ti", "Ti", "Ti", "Ti", "Ti", "Ti", "Rh", "Rh", "Rh", "Rh", "Rh", "Rh", "Rh", "Rh", "Rh", "Ti", "Ti", "Ti", "Rh", "Rh", "Rh", "Rh", "Rh", "Rh", "Rh", "Rh", "Rh", "Ti", "Ti", "Ti", "Rh", "Rh", "Rh", "Rh", "Rh", "Rh", "Rh", "Rh", "Rh"], "cartesian_positions_angstrom": [[-0.885, 6.744, -14.749], [-6.116, 8.079, -14.688], [-6.858, 10.746, -14.65], [-8.86, 8.728, -14.651], [0.524, 1.356, -14.58], [-0.185, 3.983, -14.624], [-2.84, 4.698, -14.597], [-8.205, 6.011, -14.616], [-5.549, 5.382, -14.567], [2.493, 3.423, -14.563], [-2.22, 2.047, -14.545], [-3.556, 7.33, -14.49], [-8.436, 10.289, -12.706], [0.358, 5.37, -12.63], [-7.972, 7.53, -12.616], [-3.112, 8.852, -12.606], [-4.218, 4.732, -12.547], [-1.681, 3.588, -12.644], [-5.8, 9.623, -12.445], [-2.046, 6.28, -12.329], [-10.421, 8.258, -12.427], [0.966, 2.95, -12.329], [-5.268, 6.859, -12.139], [-1.249, 1.124, -11.952], [0.711, 1.391, -10.487], [-6.87, 10.606, -10.489], [-4.762, 8.692, -10.474], [2.606, 3.178, -10.383], [-1.21, 6.084, -10.032], [-6.338, 5.842, -10.074], [-2.601, 2.097, -9.916], [-1.945, 4.129, -8.658], [-10.282, 8.106, -8.592], [-1.855, 7.974, -8.566], [-5.996, 7.775, -8.551], [1.958, 4.282, -8.324], [-8.086, 8.105, -7.248], [-3.919, 4.08, -7.113], [-3.943, 7.921, -7.138], [-0.077, 3.957, -7.072], [3.96, 4.075, -6.971], [0.0, 2.035, -5.597], [-8.044, 6.021, -5.784], [-8.052, 10.03, -5.679], [0.01, 6.035, -5.713], [-3.99, 6.015, -5.632], [-6.02, 10.033, -4.257], [-2.007, 6.02, -4.257], [-6.02, 6.02, -4.257], [2.007, 2.007, -4.257], [-2.007, 2.007, -4.257], [-10.033, 8.027, -2.838], [-2.007, 8.027, -2.838], [-6.02, 8.027, -2.838], [2.007, 4.013, -2.838], [-2.007, 4.013, -2.838], [-4.013, 8.027, -1.419], [0.0, 4.013, -1.419], [-4.013, 4.013, -1.419], [-8.027, 8.027, -1.419], [4.013, 4.013, -1.419], [-8.027, 6.02, 0.0], [0.0, 6.02, 0.0], [-4.013, 6.02, 0.0], [-8.027, 10.033, 0.0], [0.0, 2.007, 0.0], [-2.007, 6.02, 1.419], [2.007, 2.007, 1.419], [-2.007, 2.007, 1.419], [-6.02, 6.02, 1.419], [-6.02, 10.033, 1.419], [-2.007, 8.027, 2.838], [2.007, 4.013, 2.838], [-2.007, 4.013, 2.838], [-6.02, 8.027, 2.838], [-10.033, 8.027, 2.838], [0.0, 4.013, 4.257], [-8.027, 8.027, 4.257], [4.013, 4.013, 4.257], [-4.013, 4.013, 4.257], [-4.013, 8.027, 4.257], [0.067, 6.024, 5.675], [-8.045, 10.041, 5.704], [-0.035, 2.005, 5.717], [-4.012, 6.01, 5.673], [-8.042, 6.028, 5.631], [-6.065, 6.043, 7.054], [-1.952, 5.948, 7.02], [-5.993, 10.064, 7.08], [1.974, 2.049, 7.137], [-2.003, 1.959, 7.24], [-6.023, 3.974, 8.416], [-6.016, 8.053, 8.482], [-9.978, 8.046, 8.535], [-1.855, 4.062, 8.655], [1.909, 3.958, 8.741], [-0.808, 6.114, 10.203], [-4.023, 4.793, 9.795], [-3.997, 7.536, 9.816], [-7.979, 8.318, 9.955], [-7.945, 11.624, 9.927], [0.043, 3.662, 10.342], [-7.922, 9.972, 11.795], [-4.094, 3.767, 12.024], [-7.45, 7.079, 11.961], [1.735, 2.671, 12.017], [-0.557, 0.756, 12.018], [-4.802, 6.581, 12.19], [-10.034, 7.926, 12.151], [-1.596, 3.04, 12.14], [-5.427, 9.294, 12.098], [-6.71, 4.644, 12.138], [-2.25, 5.634, 12.249], [0.543, 5.102, 12.286], [-4.284, 8.063, 14.123], [-9.596, 9.391, 14.097], [-0.95, 4.644, 14.187], [-3.647, 5.395, 14.233], [1.759, 4.032, 14.18], [-7.617, 11.383, 14.155], [-8.994, 6.714, 14.192], [-2.968, 2.692, 14.267], [-6.287, 6.044, 14.233], [-7.051, 8.679, 14.315], [-0.245, 1.976, 14.421], [-1.532, 7.415, 14.438], [-9.133, 10.948, 16.425], [-7.846, 5.582, 16.456], [-2.49, 4.239, 16.47], [-11.139, 8.913, 16.386], [-5.783, 7.587, 16.382], [-0.475, 6.201, 16.427], [-1.797, 1.546, 16.418], [-8.488, 8.264, 16.378], [-3.138, 6.932, 16.39], [0.224, 3.56, 16.403], [-6.49, 10.24, 16.363], [-5.156, 4.909, 16.425], [-10.042, 7.779, 18.594], [-4.67, 6.476, 18.593], [0.663, 5.085, 18.606], [-8.016, 9.802, 18.574], [-2.675, 8.442, 18.588], [-1.329, 3.108, 18.583], [1.346, 2.423, 18.566], [-5.346, 9.131, 18.562], [-4.014, 3.763, 18.589], [3.35, 4.443, 18.584], [-7.34, 7.116, 18.552], [-2.03, 5.776, 18.593], [-6.905, 8.642, 20.682], [-1.552, 7.308, 20.713], [-0.166, 1.972, 20.676], [-8.892, 6.662, 20.714], [-3.571, 5.31, 20.779], [1.779, 3.968, 20.732], [-7.565, 11.36, 20.763], [-6.228, 5.948, 20.754], [-0.874, 4.636, 20.766], [-9.572, 9.346, 20.746], [-4.238, 8.001, 20.762], [-2.859, 2.644, 20.762]]}}, {"contact_face": "(100)", "contact_strains_percent": [5.0, 5.0], "area_angstrom2": 80.5, "formula": "Ge79Rh70Ti20", "electron_barrier_eV": 0.63, "hole_barrier_eV": 0.03, "interface_energy_J_per_m2": 0.07, "rough_electron_barriers_at_the_semiconductors_upper_and_lower_faces_from_the_field_in_its_middle_eV": [0.56, 0.69], "depth_of_the_deepest_atom_whose_bonding_differs_from_the_bulks_angstrom": 4.3, "k_mesh": [4, 4, 1], "largest_force_eV_per_angstrom": 0.113, "relaxation_settled": true, "thickest_mixed_layer_angstrom": 3.1, "contact_atoms": 90, "contact_atoms_over_3.6_angstrom_from_the_semiconductors": 49, "structure_from_the_learned_potential": {"lattice_angstrom": [[4.013, 8.027, 0.0], [-8.027, 4.013, 0.0], [3.609, -1.679, 37.704]], "species": ["Ti", "Ti", "Ti", "Rh", "Rh", "Rh", "Ti", "Rh", "Ti", "Rh", "Ge", "Rh", "Rh", "Rh", "Rh", "Ge", "Ge", "Ge", "Rh", "Rh", "Rh", "Ge", "Rh", "Ge", "Rh", "Ge", "Ge", "Ge", "Ge", "Rh", "Ge", "Ge", "Ge", "Ge", "Ge", "Ge", "Ge", "Ge", "Ge", "Ge", "Ge", "Ge", "Ge", "Ge", "Ge", "Ge", "Ge", "Ge", "Ge", "Ge", "Ge", "Ge", "Ge", "Ge", "Ge", "Ge", "Ge", "Ge", "Ge", "Ge", "Ge", "Ge", "Ge", "Ge", "Ge", "Ge", "Ge", "Ge", "Ge", "Ge", "Ge", "Ge", "Ge", "Ge", "Ge", "Ge", "Ge", "Ge", "Ge", "Ge", "Ge", "Ge", "Ge", "Ge", "Ge", "Ge", "Ge", "Ge", "Ge", "Ge", "Ge", "Ge", "Ge", "Ge", "Ge", "Ge", "Ge", "Ge", "Ge", "Rh", "Rh", "Rh", "Rh", "Rh", "Rh", "Rh", "Rh", "Rh", "Rh", "Rh", "Rh", "Rh", "Ti", "Ti", "Rh", "Ti", "Rh", "Ti", "Ti", "Rh", "Rh", "Rh", "Rh", "Rh", "Rh", "Rh", "Rh", "Rh", "Rh", "Ti", "Ti", "Ti", "Ti", "Ti", "Rh", "Rh", "Rh", "Rh", "Rh", "Rh", "Rh", "Rh", "Rh", "Rh", "Rh", "Rh", "Rh", "Rh", "Rh", "Ti", "Ti", "Ti", "Ti", "Ti", "Rh", "Rh", "Rh", "Rh", "Rh", "Rh", "Rh", "Rh", "Rh", "Rh", "Rh", "Rh", "Rh", "Rh", "Rh"], "cartesian_positions_angstrom": [[-4.558, 6.644, -14.241], [-0.99, 9.146, -14.244], [1.397, 5.765, -14.234], [-4.004, 9.453, -14.21], [-4.814, 3.775, -14.196], [0.822, 3.009, -14.168], [-2.064, 3.3, -14.121], [1.622, 8.657, -14.118], [-7.6, 4.242, -14.135], [-1.328, 6.249, -13.637], [-2.797, 8.06, -12.615], [2.866, 7.0, -12.398], [-6.024, 5.546, -12.264], [-2.382, 10.56, -12.287], [-0.855, 1.831, -12.269], [0.118, 4.362, -12.247], [-3.883, 4.469, -12.164], [0.393, 7.502, -12.146], [-5.471, 8.212, -12.204], [-3.652, 2.0, -12.013], [-1.869, 4.065, -11.0], [-7.599, 4.293, -10.954], [-3.334, 6.491, -10.914], [-4.196, 9.566, -10.585], [1.409, 5.996, -10.165], [-1.245, 10.376, -10.139], [-2.059, 1.775, -10.077], [-5.58, 6.374, -9.993], [-1.094, 5.958, -9.766], [-0.282, 8.246, -9.576], [-2.716, 8.142, -9.136], [-5.891, 4.215, -8.619], [2.085, 7.72, -8.597], [1.8, 4.243, -8.535], [-1.991, 3.955, -8.46], [-7.925, 3.969, -7.183], [0.074, 8.05, -7.146], [-4.152, 8.072, -7.142], [-4.007, 4.048, -7.074], [-0.049, 3.939, -7.016], [0.001, 10.033, -5.691], [-4.008, 6.068, -5.693], [-3.997, 10.037, -5.693], [-0.001, 1.925, -5.673], [-0.02, 6.034, -5.709], [2.007, 6.02, -4.257], [-2.007, 2.007, -4.257], [-2.007, 6.02, -4.257], [-2.007, 10.033, -4.257], [-6.02, 6.02, -4.257], [2.007, 8.027, -2.838], [-2.007, 4.013, -2.838], [-2.007, 8.027, -2.838], [-6.02, 4.013, -2.838], [-6.02, 8.027, -2.838], [-4.013, 8.027, -1.419], [0.0, 0.0, -1.419], [0.0, 4.013, -1.419], [0.0, 8.027, -1.419], [-4.013, 4.013, -1.419], [-4.013, 10.033, 0.0], [0.0, 2.007, 0.0], [0.0, 6.02, 0.0], [0.0, 10.033, 0.0], [-4.013, 6.02, 0.0], [-2.007, 6.02, 1.419], [-2.007, 10.033, 1.419], [-6.02, 6.02, 1.419], [2.007, 6.02, 1.419], [-2.007, 2.007, 1.419], [-2.007, 8.027, 2.838], [-6.02, 4.013, 2.838], [-6.02, 8.027, 2.838], [2.007, 8.027, 2.838], [-2.007, 4.013, 2.838], [0.0, 4.013, 4.257], [0.0, 8.027, 4.257], [-4.013, 4.013, 4.257], [-4.013, 8.027, 4.257], [0.0, 0.0, 4.257], [-0.048, 5.999, 5.755], [-0.022, 10.067, 5.754], [-3.957, 5.986, 5.716], [-4.006, 10.053, 5.7], [-0.006, 2.006, 5.637], [-6.035, 5.344, 6.878], [-2.055, 10.838, 6.997], [-1.962, 2.607, 6.992], [-2.022, 5.132, 7.133], [2.026, 6.004, 7.144], [2.055, 4.564, 9.219], [-3.095, 8.066, 9.214], [2.371, 7.353, 9.263], [-0.402, 8.001, 9.31], [-6.339, 5.72, 9.274], [-3.547, 5.137, 9.377], [-0.81, 5.099, 9.406], [-1.477, 2.178, 9.376], [-2.517, 10.795, 9.421], [0.02, 0.504, 10.56], [0.409, 3.33, 10.606], [-4.757, 6.947, 10.712], [-4.369, 9.744, 10.731], [0.84, 6.169, 10.824], [-5.189, 4.135, 10.899], [-1.988, 6.585, 10.949], [1.21, 8.934, 10.95], [-2.367, 3.753, 10.999], [-1.565, 9.321, 11.09], [2.035, 4.506, 12.644], [-1.044, 2.085, 12.66], [-2.877, 11.042, 12.682], [-6.401, 5.752, 12.701], [2.475, 7.343, 12.723], [-3.635, 5.407, 12.717], [-0.717, 4.896, 12.754], [-0.328, 7.67, 12.755], [-3.274, 8.169, 12.774], [-3.971, 2.564, 12.761], [-2.36, 3.732, 14.472], [-4.811, 6.948, 14.551], [0.857, 6.119, 14.537], [-1.589, 9.364, 14.461], [0.032, 0.532, 14.561], [0.446, 3.33, 14.536], [-1.98, 6.541, 14.516], [-4.404, 9.757, 14.53], [1.264, 8.953, 14.49], [-5.211, 4.15, 14.515], [-0.803, 4.946, 16.328], [-3.144, 8.149, 16.325], [2.437, 7.384, 16.341], [-3.98, 2.525, 16.323], [-6.403, 5.721, 16.347], [-1.199, 2.152, 16.34], [-3.57, 5.313, 16.323], [2.039, 4.538, 16.343], [-0.368, 7.773, 16.311], [-2.766, 10.931, 16.335], [-2.386, 3.751, 18.175], [-4.783, 6.945, 18.115], [0.831, 6.147, 18.118], [-1.562, 9.332, 18.167], [0.026, 0.527, 18.15], [0.43, 3.344, 18.126], [-1.976, 6.542, 18.158], [-4.389, 9.751, 18.129], [1.242, 8.962, 18.17], [-5.197, 4.13, 18.143], [-0.699, 4.923, 19.96], [-3.239, 8.169, 19.943], [2.409, 7.29, 19.956], [-4.001, 2.546, 19.923], [-6.358, 5.799, 19.942], [-1.131, 2.164, 19.97], [-3.64, 5.369, 19.968], [2.03, 4.536, 19.973], [-0.338, 7.695, 19.972], [-2.809, 10.939, 19.948], [-2.387, 3.729, 21.73], [-4.835, 6.986, 21.853], [0.891, 6.095, 21.879], [-1.578, 9.38, 21.721], [0.056, 0.539, 21.723], [0.483, 3.361, 21.869], [-1.984, 6.53, 21.708], [-4.393, 9.719, 21.831], [1.222, 8.944, 21.723], [-5.22, 4.16, 21.764]]}, "structure_relaxed_in_r2scan": {"lattice_angstrom": [[4.013, 8.027, 0.0], [-8.027, 4.013, 0.0], [3.604, -1.642, 37.704]], "species": ["Ti", "Ti", "Ti", "Rh", "Rh", "Rh", "Ti", "Rh", "Ti", "Rh", "Ge", "Rh", "Rh", "Rh", "Rh", "Ge", "Ge", "Ge", "Rh", "Rh", "Rh", "Ge", "Rh", "Ge", "Rh", "Ge", "Ge", "Ge", "Ge", "Rh", "Ge", "Ge", "Ge", "Ge", "Ge", "Ge", "Ge", "Ge", "Ge", "Ge", "Ge", "Ge", "Ge", "Ge", "Ge", "Ge", "Ge", "Ge", "Ge", "Ge", "Ge", "Ge", "Ge", "Ge", "Ge", "Ge", "Ge", "Ge", "Ge", "Ge", "Ge", "Ge", "Ge", "Ge", "Ge", "Ge", "Ge", "Ge", "Ge", "Ge", "Ge", "Ge", "Ge", "Ge", "Ge", "Ge", "Ge", "Ge", "Ge", "Ge", "Ge", "Ge", "Ge", "Ge", "Ge", "Ge", "Ge", "Ge", "Ge", "Ge", "Ge", "Ge", "Ge", "Ge", "Ge", "Ge", "Ge", "Ge", "Ge", "Rh", "Rh", "Rh", "Rh", "Rh", "Rh", "Rh", "Rh", "Rh", "Rh", "Rh", "Rh", "Rh", "Ti", "Ti", "Rh", "Ti", "Rh", "Ti", "Ti", "Rh", "Rh", "Rh", "Rh", "Rh", "Rh", "Rh", "Rh", "Rh", "Rh", "Ti", "Ti", "Ti", "Ti", "Ti", "Rh", "Rh", "Rh", "Rh", "Rh", "Rh", "Rh", "Rh", "Rh", "Rh", "Rh", "Rh", "Rh", "Rh", "Rh", "Ti", "Ti", "Ti", "Ti", "Ti", "Rh", "Rh", "Rh", "Rh", "Rh", "Rh", "Rh", "Rh", "Rh", "Rh", "Rh", "Rh", "Rh", "Rh", "Rh"], "cartesian_positions_angstrom": [[-4.542, 6.596, -14.249], [-0.98, 9.108, -14.245], [1.393, 5.77, -14.26], [-4.026, 9.435, -14.21], [-4.834, 3.729, -14.18], [0.881, 2.932, -14.203], [-2.061, 3.268, -14.153], [1.644, 8.646, -14.106], [-7.612, 4.216, -14.126], [-1.391, 6.194, -13.609], [-2.809, 8.052, -12.62], [2.875, 6.957, -12.377], [-6.007, 5.541, -12.229], [-2.364, 10.516, -12.298], [-0.85, 1.819, -12.25], [0.065, 4.294, -12.375], [-3.833, 4.5, -12.228], [0.411, 7.481, -12.16], [-5.522, 8.227, -12.244], [-3.634, 2.018, -12.034], [-1.852, 4.127, -11.027], [-7.6, 4.246, -10.985], [-3.416, 6.509, -10.903], [-4.176, 9.486, -10.586], [1.442, 6.01, -10.138], [-1.242, 10.364, -10.144], [-2.06, 1.82, -10.051], [-5.645, 6.341, -9.923], [-1.108, 6.002, -9.791], [-0.254, 8.268, -9.539], [-2.675, 8.115, -9.102], [-5.86, 4.2, -8.58], [2.11, 7.738, -8.592], [1.808, 4.262, -8.506], [-1.978, 3.891, -8.456], [-7.92, 3.998, -7.168], [0.127, 8.061, -7.121], [-4.14, 8.062, -7.129], [-3.977, 4.05, -7.05], [-0.039, 3.977, -7.004], [0.001, 10.04, -5.677], [-4.008, 6.066, -5.68], [-3.998, 10.043, -5.693], [-0.003, 1.955, -5.668], [-0.026, 6.044, -5.69], [2.007, 6.02, -4.257], [-2.007, 2.007, -4.257], [-2.007, 6.02, -4.257], [-2.007, 10.033, -4.257], [-6.02, 6.02, -4.257], [2.007, 8.027, -2.838], [-2.007, 4.013, -2.838], [-2.007, 8.027, -2.838], [-6.02, 4.013, -2.838], [-6.02, 8.027, -2.838], [-4.013, 8.027, -1.419], [0.0, 0.0, -1.419], [0.0, 4.013, -1.419], [0.0, 8.027, -1.419], [-4.013, 4.013, -1.419], [-4.013, 10.033, 0.0], [0.0, 2.007, 0.0], [0.0, 6.02, 0.0], [0.0, 10.033, 0.0], [-4.013, 6.02, 0.0], [-2.007, 6.02, 1.419], [-2.007, 10.033, 1.419], [-6.02, 6.02, 1.419], [2.007, 6.02, 1.419], [-2.007, 2.007, 1.419], [-2.007, 8.027, 2.838], [-6.02, 4.013, 2.838], [-6.02, 8.027, 2.838], [2.007, 8.027, 2.838], [-2.007, 4.013, 2.838], [0.0, 4.013, 4.257], [0.0, 8.027, 4.257], [-4.013, 4.013, 4.257], [-4.013, 8.027, 4.257], [0.0, 0.0, 4.257], [-0.021, 5.998, 5.734], [-0.012, 10.067, 5.759], [-3.961, 5.99, 5.718], [-4.001, 10.048, 5.692], [0.007, 2.006, 5.625], [-6.03, 5.333, 6.876], [-2.056, 10.824, 6.983], [-1.943, 2.623, 6.957], [-1.986, 5.152, 7.084], [2.038, 6.003, 7.144], [2.043, 4.578, 9.24], [-3.077, 8.058, 9.206], [2.385, 7.36, 9.242], [-0.436, 8.012, 9.307], [-6.36, 5.723, 9.255], [-3.561, 5.126, 9.408], [-0.853, 5.127, 9.381], [-1.475, 2.204, 9.333], [-2.51, 10.8, 9.41], [0.018, 0.512, 10.58], [0.385, 3.345, 10.589], [-4.777, 6.946, 10.703], [-4.362, 9.742, 10.732], [0.833, 6.17, 10.808], [-5.204, 4.142, 10.9], [-1.992, 6.574, 10.989], [1.214, 8.941, 10.876], [-2.372, 3.739, 11.003], [-1.579, 9.331, 11.096], [2.033, 4.514, 12.619], [-1.066, 2.069, 12.664], [-2.898, 11.058, 12.684], [-6.41, 5.756, 12.71], [2.424, 7.372, 12.726], [-3.645, 5.4, 12.719], [-0.715, 4.897, 12.754], [-0.306, 7.685, 12.752], [-3.279, 8.167, 12.764], [-3.957, 2.536, 12.772], [-2.364, 3.738, 14.46], [-4.825, 6.95, 14.528], [0.865, 6.123, 14.529], [-1.602, 9.367, 14.442], [0.027, 0.535, 14.56], [0.441, 3.341, 14.515], [-1.983, 6.545, 14.489], [-4.406, 9.751, 14.505], [1.27, 8.961, 14.512], [-5.223, 4.141, 14.502], [-0.801, 4.943, 16.316], [-3.155, 8.151, 16.311], [2.436, 7.358, 16.337], [-3.994, 2.531, 16.327], [-6.396, 5.728, 16.345], [-1.188, 2.16, 16.343], [-3.578, 5.326, 16.32], [2.038, 4.533, 16.346], [-0.38, 7.767, 16.316], [-2.778, 10.925, 16.338], [-2.389, 3.759, 18.163], [-4.783, 6.948, 18.132], [0.827, 6.142, 18.124], [-1.57, 9.33, 18.16], [0.025, 0.522, 18.137], [0.433, 3.345, 18.136], [-1.984, 6.542, 18.159], [-4.392, 9.745, 18.144], [1.244, 8.957, 18.149], [-5.201, 4.131, 18.144], [-0.704, 4.924, 19.957], [-3.235, 8.171, 19.957], [2.401, 7.297, 19.961], [-3.991, 2.537, 19.927], [-6.365, 5.799, 19.947], [-1.145, 2.146, 19.94], [-3.637, 5.365, 19.965], [2.031, 4.534, 19.987], [-0.34, 7.712, 19.954], [-2.805, 10.946, 19.942], [-2.351, 3.716, 21.706], [-4.851, 6.982, 21.884], [0.893, 6.093, 21.903], [-1.58, 9.4, 21.727], [0.049, 0.537, 21.734], [0.475, 3.366, 21.881], [-1.97, 6.531, 21.719], [-4.405, 9.715, 21.864], [1.214, 8.944, 21.733], [-5.221, 4.174, 21.764]]}}, {"contact_face": "(110)", "contact_strains_percent": [-0.4, -6.0], "area_angstrom2": 96.6, "formula": "Ge95Rh79Ti25", "electron_barrier_eV": 0.55, "hole_barrier_eV": 0.11, "interface_energy_J_per_m2": 0.22, "rough_electron_barriers_at_the_semiconductors_upper_and_lower_faces_from_the_field_in_its_middle_eV": [0.6, 0.49], "depth_of_the_deepest_atom_whose_bonding_differs_from_the_bulks_angstrom": 4.3, "k_mesh": [4, 4, 1], "largest_force_eV_per_angstrom": 0.057, "relaxation_settled": true, "thickest_mixed_layer_angstrom": 3.2, "contact_atoms": 104, "contact_atoms_over_3.6_angstrom_from_the_semiconductors": 56, "structure_from_the_learned_potential": {"lattice_angstrom": [[4.013, 8.027, 0.0], [-8.027, 8.027, 0.0], [1.46, 3.203, 36.469]], "species": ["Ti", "Ti", "Ti", "Ti", "Ti", "Rh", "Rh", "Rh", "Rh", "Rh", "Rh", "Rh", "Rh", "Rh", "Rh", "Rh", "Rh", "Rh", "Rh", "Rh", "Ti", "Ti", "Ti", "Ti", "Ti", "Rh", "Rh", "Rh", "Rh", "Rh", "Ge", "Ge", "Ge", "Ge", "Rh", "Rh", "Ge", "Ge", "Ge", "Ge", "Ge", "Ge", "Ge", "Ge", "Ge", "Ge", "Ge", "Ge", "Ge", "Ge", "Ge", "Ge", "Ge", "Ge", "Ge", "Ge", "Ge", "Ge", "Ge", "Ge", "Ge", "Ge", "Ge", "Ge", "Ge", "Ge", "Ge", "Ge", "Ge", "Ge", "Ge", "Ge", "Ge", "Ge", "Ge", "Ge", "Ge", "Ge", "Ge", "Ge", "Ge", "Ge", "Ge", "Ge", "Ge", "Ge", "Ge", "Ge", "Ge", "Ge", "Ge", "Ge", "Ge", "Ge", "Ge", "Ge", "Ge", "Ge", "Ge", "Ge", "Ge", "Ge", "Ge", "Ge", "Ge", "Ge", "Ge", "Ge", "Ge", "Ge", "Ge", "Ge", "Ge", "Ge", "Ge", "Rh", "Ge", "Ge", "Rh", "Ge", "Ge", "Rh", "Rh", "Rh", "Rh", "Ge", "Ge", "Ge", "Ge", "Ge", "Rh", "Rh", "Ge", "Rh", "Rh", "Rh", "Rh", "Ge", "Ge", "Rh", "Rh", "Rh", "Rh", "Rh", "Ti", "Ti", "Ti", "Ti", "Ti", "Rh", "Rh", "Rh", "Rh", "Rh", "Rh", "Rh", "Rh", "Rh", "Rh", "Ti", "Ti", "Ti", "Ti", "Ti", "Rh", "Rh", "Rh", "Rh", "Rh", "Rh", "Rh", "Rh", "Rh", "Rh", "Rh", "Rh", "Rh", "Rh", "Rh", "Ti", "Ti", "Ti", "Ti", "Ti", "Rh", "Rh", "Rh", "Rh", "Rh", "Rh", "Rh", "Rh", "Rh", "Rh", "Rh", "Rh", "Rh", "Rh", "Rh"], "cartesian_positions_angstrom": [[-2.079, 11.522, -14.084], [0.319, 6.668, -14.037], [3.579, 8.317, -14.066], [-2.813, 5.099, -13.973], [-5.264, 9.902, -13.93], [-3.254, 13.893, -13.994], [-0.89, 9.069, -13.997], [-1.625, 2.709, -13.966], [1.562, 4.252, -13.911], [-4.029, 7.539, -13.908], [0.088, 11.125, -12.68], [2.564, 6.323, -12.68], [1.315, 8.664, -12.672], [-5.071, 5.511, -12.594], [-6.348, 7.916, -12.527], [0.555, 2.259, -12.515], [-2.994, 9.556, -12.464], [-4.201, 11.887, -12.429], [-1.812, 7.096, -12.446], [-0.632, 4.714, -12.409], [-4.104, 7.559, -11.416], [-1.789, 2.682, -11.422], [-3.337, 13.95, -11.343], [-0.748, 9.158, -11.345], [1.665, 4.324, -11.292], [3.258, 8.264, -10.982], [-3.068, 4.938, -10.904], [-1.74, 11.688, -10.85], [0.691, 6.805, -10.859], [-5.309, 9.748, -10.762], [-1.55, 6.573, -10.008], [0.463, 2.092, -10.019], [-3.066, 9.911, -9.948], [-5.049, 5.796, -9.726], [-4.266, 12.116, -9.603], [-0.521, 4.337, -9.607], [1.249, 8.817, -9.452], [2.956, 6.621, -9.247], [-2.742, 3.451, -8.986], [-5.789, 8.117, -8.862], [1.689, 4.684, -8.453], [-2.037, 12.071, -8.369], [-2.021, 8.289, -8.342], [-7.91, 7.89, -7.366], [0.16, 8.172, -7.194], [-0.306, 4.098, -7.122], [-4.052, 8.019, -7.07], [-4.189, 12.033, -7.05], [-0.038, 11.944, -6.978], [-0.015, 1.959, -5.832], [-0.012, 6.104, -5.722], [0.006, 9.987, -5.596], [-4.004, 6.014, -5.673], [-4.034, 10.015, -5.664], [-3.983, 14.082, -5.69], [-6.02, 6.02, -4.257], [-6.02, 10.033, -4.257], [2.007, 6.02, -4.257], [-2.007, 2.007, -4.257], [-2.007, 6.02, -4.257], [-2.007, 10.033, -4.257], [-6.02, 8.027, -2.838], [-6.02, 12.04, -2.838], [2.007, 8.027, -2.838], [-2.007, 4.013, -2.838], [-2.007, 8.027, -2.838], [-2.007, 12.04, -2.838], [-4.013, 4.013, -1.419], [-4.013, 8.027, -1.419], [-4.013, 12.04, -1.419], [-8.027, 8.027, -1.419], [0.0, 4.013, -1.419], [0.0, 8.027, -1.419], [-4.013, 6.02, 0.0], [-4.013, 10.033, 0.0], [-4.013, 14.047, 0.0], [0.0, 2.007, 0.0], [0.0, 6.02, 0.0], [0.0, 10.033, 0.0], [-2.007, 2.007, 1.419], [-2.007, 6.02, 1.419], [-2.007, 10.033, 1.419], [-6.02, 6.02, 1.419], [-6.02, 10.033, 1.419], [2.007, 6.02, 1.419], [-2.007, 4.013, 2.838], [-2.007, 8.027, 2.838], [-2.007, 12.04, 2.838], [-6.02, 8.027, 2.838], [-6.02, 12.04, 2.838], [2.007, 8.027, 2.838], [-8.027, 8.027, 4.257], [0.0, 4.013, 4.257], [0.0, 8.027, 4.257], [-4.013, 4.013, 4.257], [-4.013, 8.027, 4.257], [-4.013, 12.04, 4.257], [0.019, 1.979, 5.744], [0.022, 6.011, 5.646], [0.039, 10.055, 5.732], [-4.108, 6.0, 5.677], [-3.983, 10.014, 5.616], [-4.024, 14.102, 5.745], [-2.032, 6.027, 6.93], [-2.04, 10.066, 7.094], [-5.91, 9.948, 7.112], [2.045, 9.991, 7.226], [1.952, 6.104, 7.174], [-6.048, 6.015, 7.266], [-5.396, 12.004, 8.302], [-2.05, 4.117, 8.411], [-1.957, 7.983, 8.375], [-2.865, 11.948, 8.511], [-5.406, 8.036, 8.699], [1.669, 8.035, 8.783], [1.581, 5.471, 9.847], [-0.533, 10.46, 9.992], [-4.95, 5.56, 10.116], [-0.329, 7.981, 10.154], [-0.815, 5.523, 10.343], [-7.266, 8.314, 10.326], [-3.3, 7.366, 10.338], [-2.976, 4.229, 10.603], [-2.481, 11.926, 10.954], [2.547, 7.868, 11.028], [-4.438, 13.362, 11.25], [1.246, 3.654, 11.433], [-1.945, 2.198, 11.476], [-2.646, 9.462, 11.6], [-4.921, 8.202, 11.958], [0.341, 1.622, 12.326], [-6.938, 6.965, 12.391], [-2.518, 6.254, 12.479], [-4.807, 10.568, 12.447], [-0.501, 10.515, 12.513], [-0.989, 4.261, 12.565], [1.58, 5.816, 12.698], [0.559, 8.109, 12.755], [-1.627, 12.872, 13.03], [-1.674, 8.201, 13.756], [-4.016, 12.925, 13.755], [1.892, 9.939, 13.87], [-4.458, 6.76, 13.947], [1.117, 3.527, 14.097], [3.111, 7.521, 14.05], [-2.7, 10.62, 14.19], [-3.3, 4.215, 14.216], [-5.853, 9.112, 14.287], [-0.279, 5.92, 14.364], [-0.406, 10.264, 15.351], [-6.866, 7.007, 15.355], [0.825, 7.933, 15.399], [-1.629, 12.69, 15.469], [-0.02, 1.479, 15.425], [2.065, 5.525, 15.472], [-1.172, 3.859, 15.486], [-4.787, 11.116, 15.546], [-2.436, 6.318, 15.56], [-3.59, 8.69, 15.574], [1.022, 3.486, 16.865], [-1.368, 8.3, 16.904], [-3.8, 13.107, 16.938], [1.798, 9.899, 16.897], [-4.654, 6.678, 16.893], [-5.846, 9.056, 16.876], [-0.173, 5.903, 16.902], [-2.561, 10.705, 16.893], [3.026, 7.517, 16.856], [-3.428, 4.245, 16.844], [-1.197, 3.876, 18.274], [-3.608, 8.684, 18.293], [2.029, 5.48, 18.277], [-0.38, 10.29, 18.286], [-6.826, 7.082, 18.289], [0.008, 1.478, 18.281], [-2.424, 6.265, 18.274], [-4.816, 11.077, 18.286], [0.834, 7.892, 18.286], [-1.58, 12.709, 18.307], [-0.19, 5.88, 19.676], [-2.61, 10.695, 19.646], [3.016, 7.494, 19.655], [-3.403, 4.276, 19.693], [-5.807, 9.084, 19.712], [1.02, 3.476, 19.69], [-1.386, 8.268, 19.666], [-3.807, 13.09, 19.677], [1.812, 9.907, 19.688], [-4.612, 6.699, 19.71], [-2.388, 6.28, 21.075], [-4.78, 11.101, 21.114], [0.831, 7.89, 21.097], [-1.621, 12.698, 21.086], [-0.002, 1.45, 21.075], [-1.196, 3.885, 21.081], [-3.557, 8.712, 21.115], [2.038, 5.494, 21.082], [-0.426, 10.283, 21.073], [-6.851, 7.063, 21.104]]}, "structure_relaxed_in_r2scan": {"lattice_angstrom": [[4.013, 8.027, 0.0], [-8.027, 8.027, 0.0], [1.446, 3.184, 36.413]], "species": ["Ti", "Ti", "Ti", "Ti", "Ti", "Rh", "Rh", "Rh", "Rh", "Rh", "Rh", "Rh", "Rh", "Rh", "Rh", "Rh", "Rh", "Rh", "Rh", "Rh", "Ti", "Ti", "Ti", "Ti", "Ti", "Rh", "Rh", "Rh", "Rh", "Rh", "Ge", "Ge", "Ge", "Ge", "Rh", "Rh", "Ge", "Ge", "Ge", "Ge", "Ge", "Ge", "Ge", "Ge", "Ge", "Ge", "Ge", "Ge", "Ge", "Ge", "Ge", "Ge", "Ge", "Ge", "Ge", "Ge", "Ge", "Ge", "Ge", "Ge", "Ge", "Ge", "Ge", "Ge", "Ge", "Ge", "Ge", "Ge", "Ge", "Ge", "Ge", "Ge", "Ge", "Ge", "Ge", "Ge", "Ge", "Ge", "Ge", "Ge", "Ge", "Ge", "Ge", "Ge", "Ge", "Ge", "Ge", "Ge", "Ge", "Ge", "Ge", "Ge", "Ge", "Ge", "Ge", "Ge", "Ge", "Ge", "Ge", "Ge", "Ge", "Ge", "Ge", "Ge", "Ge", "Ge", "Ge", "Ge", "Ge", "Ge", "Ge", "Ge", "Ge", "Ge", "Ge", "Rh", "Ge", "Ge", "Rh", "Ge", "Ge", "Rh", "Rh", "Rh", "Rh", "Ge", "Ge", "Ge", "Ge", "Ge", "Rh", "Rh", "Ge", "Rh", "Rh", "Rh", "Rh", "Ge", "Ge", "Rh", "Rh", "Rh", "Rh", "Rh", "Ti", "Ti", "Ti", "Ti", "Ti", "Rh", "Rh", "Rh", "Rh", "Rh", "Rh", "Rh", "Rh", "Rh", "Rh", "Ti", "Ti", "Ti", "Ti", "Ti", "Rh", "Rh", "Rh", "Rh", "Rh", "Rh", "Rh", "Rh", "Rh", "Rh", "Rh", "Rh", "Rh", "Rh", "Rh", "Ti", "Ti", "Ti", "Ti", "Ti", "Rh", "Rh", "Rh", "Rh", "Rh", "Rh", "Rh", "Rh", "Rh", "Rh", "Rh", "Rh", "Rh", "Rh", "Rh"], "cartesian_positions_angstrom": [[-2.075, 11.544, -14.059], [0.333, 6.682, -14.032], [3.591, 8.323, -14.064], [-2.791, 5.117, -14.0], [-5.241, 9.929, -13.973], [-3.236, 13.918, -13.965], [-0.877, 9.097, -13.965], [-1.615, 2.721, -13.939], [1.57, 4.276, -13.883], [-4.018, 7.566, -13.886], [0.106, 11.169, -12.653], [2.581, 6.343, -12.657], [1.344, 8.678, -12.634], [-5.044, 5.536, -12.576], [-6.341, 7.962, -12.486], [0.57, 2.269, -12.513], [-3.007, 9.578, -12.449], [-4.2, 11.892, -12.384], [-1.784, 7.099, -12.423], [-0.628, 4.733, -12.377], [-4.104, 7.572, -11.401], [-1.776, 2.674, -11.382], [-3.298, 13.978, -11.344], [-0.743, 9.181, -11.378], [1.66, 4.353, -11.294], [3.293, 8.273, -10.95], [-2.984, 4.978, -10.905], [-1.791, 11.692, -10.888], [0.711, 6.814, -10.808], [-5.268, 9.783, -10.733], [-1.534, 6.628, -9.963], [0.496, 2.11, -10.032], [-3.02, 9.892, -9.892], [-4.985, 5.761, -9.745], [-4.234, 12.125, -9.585], [-0.476, 4.386, -9.599], [1.26, 8.835, -9.461], [2.967, 6.563, -9.284], [-2.682, 3.505, -8.969], [-5.784, 8.124, -8.884], [1.696, 4.619, -8.433], [-2.014, 12.076, -8.391], [-2.023, 8.282, -8.269], [-7.884, 7.867, -7.374], [0.182, 8.176, -7.192], [-0.364, 4.096, -7.103], [-4.085, 7.999, -7.056], [-4.175, 12.013, -7.037], [-0.015, 11.95, -6.964], [-0.027, 1.96, -5.83], [-0.004, 6.104, -5.724], [0.01, 9.984, -5.591], [-4.012, 6.012, -5.659], [-4.042, 9.992, -5.658], [-3.987, 14.065, -5.689], [-6.02, 6.02, -4.257], [-6.02, 10.033, -4.257], [2.007, 6.02, -4.257], [-2.007, 2.007, -4.257], [-2.007, 6.02, -4.257], [-2.007, 10.033, -4.257], [-6.02, 8.027, -2.838], [-6.02, 12.04, -2.838], [2.007, 8.027, -2.838], [-2.007, 4.013, -2.838], [-2.007, 8.027, -2.838], [-2.007, 12.04, -2.838], [-4.013, 4.013, -1.419], [-4.013, 8.027, -1.419], [-4.013, 12.04, -1.419], [-8.027, 8.027, -1.419], [0.0, 4.013, -1.419], [0.0, 8.027, -1.419], [-4.013, 6.02, 0.0], [-4.013, 10.033, 0.0], [-4.013, 14.047, 0.0], [0.0, 2.007, 0.0], [0.0, 6.02, 0.0], [0.0, 10.033, 0.0], [-2.007, 2.007, 1.419], [-2.007, 6.02, 1.419], [-2.007, 10.033, 1.419], [-6.02, 6.02, 1.419], [-6.02, 10.033, 1.419], [2.007, 6.02, 1.419], [-2.007, 4.013, 2.838], [-2.007, 8.027, 2.838], [-2.007, 12.04, 2.838], [-6.02, 8.027, 2.838], [-6.02, 12.04, 2.838], [2.007, 8.027, 2.838], [-8.027, 8.027, 4.257], [0.0, 4.013, 4.257], [0.0, 8.027, 4.257], [-4.013, 4.013, 4.257], [-4.013, 8.027, 4.257], [-4.013, 12.04, 4.257], [0.024, 1.978, 5.73], [0.014, 6.005, 5.653], [0.019, 10.054, 5.72], [-4.113, 5.998, 5.678], [-4.005, 10.023, 5.603], [-4.011, 14.092, 5.724], [-2.037, 6.036, 6.948], [-2.066, 10.061, 7.062], [-5.922, 9.954, 7.114], [2.04, 9.995, 7.196], [1.972, 6.093, 7.149], [-6.058, 5.991, 7.248], [-5.375, 12.01, 8.302], [-2.055, 4.107, 8.418], [-1.998, 8.008, 8.367], [-2.84, 11.934, 8.523], [-5.399, 8.011, 8.663], [1.667, 8.063, 8.767], [1.617, 5.545, 9.8], [-0.513, 10.462, 10.012], [-4.931, 5.527, 10.133], [-0.344, 7.993, 10.112], [-0.777, 5.52, 10.332], [-7.281, 8.253, 10.287], [-3.366, 7.435, 10.33], [-2.942, 4.216, 10.617], [-2.474, 11.896, 11.001], [2.534, 7.884, 11.036], [-4.413, 13.372, 11.258], [1.241, 3.67, 11.338], [-1.928, 2.201, 11.528], [-2.646, 9.472, 11.644], [-4.94, 8.31, 11.964], [0.398, 1.62, 12.265], [-6.896, 6.984, 12.393], [-2.491, 6.29, 12.437], [-4.837, 10.686, 12.5], [-0.442, 10.498, 12.507], [-0.959, 4.263, 12.535], [1.636, 5.765, 12.684], [0.576, 8.079, 12.739], [-1.573, 12.891, 13.027], [-1.657, 8.226, 13.753], [-3.926, 12.978, 13.803], [1.899, 9.932, 13.914], [-4.435, 6.803, 13.919], [1.053, 3.507, 14.109], [3.092, 7.498, 14.089], [-2.659, 10.652, 14.196], [-3.274, 4.232, 14.204], [-5.881, 9.131, 14.312], [-0.28, 5.917, 14.346], [-0.39, 10.271, 15.305], [-6.836, 7.021, 15.321], [0.791, 7.947, 15.389], [-1.617, 12.725, 15.463], [-0.027, 1.483, 15.445], [2.043, 5.505, 15.443], [-1.171, 3.857, 15.478], [-4.792, 11.122, 15.474], [-2.44, 6.328, 15.519], [-3.589, 8.695, 15.553], [1.033, 3.487, 16.86], [-1.368, 8.309, 16.896], [-3.806, 13.119, 16.912], [1.782, 9.902, 16.919], [-4.637, 6.698, 16.923], [-5.832, 9.069, 16.871], [-0.176, 5.902, 16.883], [-2.557, 10.718, 16.847], [3.016, 7.508, 16.812], [-3.431, 4.254, 16.821], [-1.192, 3.877, 18.259], [-3.594, 8.71, 18.284], [2.024, 5.486, 18.252], [-0.392, 10.302, 18.276], [-6.836, 7.095, 18.263], [0.004, 1.472, 18.253], [-2.416, 6.274, 18.255], [-4.806, 11.092, 18.255], [0.833, 7.888, 18.271], [-1.59, 12.71, 18.285], [-0.191, 5.881, 19.658], [-2.609, 10.703, 19.635], [3.02, 7.495, 19.633], [-3.395, 4.284, 19.65], [-5.804, 9.093, 19.687], [1.02, 3.476, 19.665], [-1.383, 8.273, 19.648], [-3.807, 13.1, 19.654], [1.811, 9.914, 19.665], [-4.62, 6.708, 19.671], [-2.4, 6.281, 21.038], [-4.778, 11.099, 21.072], [0.836, 7.882, 21.064], [-1.604, 12.702, 21.046], [-0.004, 1.446, 21.04], [-1.201, 3.888, 21.052], [-3.559, 8.712, 21.078], [2.028, 5.502, 21.046], [-0.42, 10.305, 21.044], [-6.845, 7.076, 21.077]]}}], "notes_on_the_results": {"notes": ["at hole barriers under 0.02 eV the Fermi level is inside r²SCAN's own valence band, whose holes may hold the barrier up", "in all of its cells the two crystals have mixed, so the interface isn't abrupt: the barrier there is that of the mixed layer found, and not of the contact's own crystal and face, and the interface energy includes the heat of that reaction, as far as this thin cell and short search let it go", "the search could add or remove atoms at the chemical potentials given, as if from a reservoir, and the interface energy includes what that gained; had the two crystals been their only source, with pure elements left over, the same cells would give 0.38 J/m², or less if those elements reacted in turn"]}, "run_times": ["structure search with the learned potential PET-MAD, 7 runs (123 to 199 atoms): 734 to 1,250 s each on 16 vCPUs (AMD EPYC).", "r²SCAN relaxation in our DFT code, 3 runs (123 to 169 atoms): 198 to 364 s each on 16 vCPUs (AMD EPYC, Intel Xeon).", "r²SCAN single point in our DFT code (123 atoms): 491 s on 16 vCPUs (AMD EPYC).", "r²SCAN single point in our DFT code, 3 runs (162 to 199 atoms): 145 to 304 s each on 60 vCPUs (AMD EPYC).", "r²SCAN relaxation in our DFT code (199 atoms): 535 s on 60 vCPUs (AMD EPYC)."]}